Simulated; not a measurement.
{"formula": "SrPdP2O7", "space_group": "Imma", "property": "infrared spectrum", "method": {"name": "r²SCAN, from the harmonic vibrations at Γ and the Born charges", "program": "dft", "known_error": "In our tests of r²SCAN on 200 measured infrared and Raman lines of 41 crystals, half of the frequencies were within 1.6% and nine in ten within 7%, soft ones worst, but no intensity was compared with a measurement."}, "notes": ["By symmetry, the optical modes are 8Ag + 5B1g + 6B2g + 8B3g, seen in Raman spectra alone; 11B1u + 10B2u + 8B3u, seen in infrared spectra alone; and 7Au, seen in neither.", "Only a few kinds of bond are examined in naming a mode's motion, so it may also stretch others.", "The lines are at their harmonic, transverse frequencies, and a negative one is imaginary. Stability away from Γ wasn't calculated. Intensities are areas, averaged over directions and for a mole of the formula as it's written. A relative one has the largest as 100, and is null where symmetry forbids the line. Brackets give the direction of the field that is absorbed. Only the main shares of the kinetic energy are given."], "caution": "Some of these results are doubtful; see the notes after them.", "values": {"infrared_active_lines": 29, "strongest_line_cm-1": 985, "its_intensity_km_per_mol": 1651, "total_intensity_km_per_mol": 6653, "highest_polar_longitudinal_frequency_cm-1": 1262, "lines": [{"frequency_cm-1": -22, "symmetry": "B3u (∥ a)", "relative_intensity": 4, "raman_active": false, "kinetic_energy": "O 48%, Pd 28%, Sr 19%"}, {"frequency_cm-1": 73, "symmetry": "Au", "relative_intensity": null, "raman_active": false, "kinetic_energy": "Sr 75%"}, {"frequency_cm-1": 100, "symmetry": "B3u (∥ a)", "relative_intensity": 4, "raman_active": false, "kinetic_energy": "Sr 47%, Pd 37%, O 15%"}, {"frequency_cm-1": 102, "symmetry": "B3g", "relative_intensity": null, "raman_active": true, "kinetic_energy": "O 63%, P 37%", "motion": "shifts P₂O₇ groups"}, {"frequency_cm-1": 107, "symmetry": "B2u (∥ b)", "relative_intensity": 0, "raman_active": false, "kinetic_energy": "Sr 66%, O 21%"}, {"frequency_cm-1": 109, "symmetry": "B1u (∥ c)", "relative_intensity": 0, "raman_active": false, "kinetic_energy": "Sr 89%"}, {"frequency_cm-1": 111, "symmetry": "B1g", "relative_intensity": null, "raman_active": true, "kinetic_energy": "O 79%, P 21%", "motion": "turns P₂O₇ groups"}, {"frequency_cm-1": 112, "symmetry": "Au", "relative_intensity": null, "raman_active": false, "kinetic_energy": "O 40%, Pd 33%"}, {"frequency_cm-1": 139, "symmetry": "B2g", "relative_intensity": null, "raman_active": true, "kinetic_energy": "O 67%, P 33%", "motion": "shifts P₂O₇ groups"}, {"frequency_cm-1": 143, "symmetry": "B1u (∥ c)", "relative_intensity": 3, "raman_active": false, "kinetic_energy": "Sr 71%, Pd 22%"}, {"frequency_cm-1": 143, "symmetry": "B2u (∥ b)", "relative_intensity": 6, "raman_active": false, "kinetic_energy": "Sr 51%, O 36%"}, {"frequency_cm-1": 173, "symmetry": "B1u (∥ c)", "relative_intensity": 0, "raman_active": false, "kinetic_energy": "Pd 84%"}, {"frequency_cm-1": 175, "symmetry": "B2u (∥ b)", "relative_intensity": 4, "raman_active": false, "kinetic_energy": "Sr 54%, Pd 29%"}, {"frequency_cm-1": 177, "symmetry": "B2g", "relative_intensity": null, "raman_active": true, "kinetic_energy": "O 99%", "motion": "turns P₂O₇ groups"}, {"frequency_cm-1": 179, "symmetry": "B1g", "relative_intensity": null, "raman_active": true, "kinetic_energy": "O 100%", "motion": "bends P₂O₇ groups"}, {"frequency_cm-1": 182, "symmetry": "B3u (∥ a)", "relative_intensity": 1, "raman_active": false, "kinetic_energy": "O 82%", "motion": "bends P₂O₇ groups"}, {"frequency_cm-1": 187, "symmetry": "Ag", "relative_intensity": null, "raman_active": true, "kinetic_energy": "O 67%, P 33%", "motion": "shifts P₂O₇ groups"}, {"frequency_cm-1": 206, "symmetry": "Au", "relative_intensity": null, "raman_active": false, "kinetic_energy": "O 52%, Pd 29%"}, {"frequency_cm-1": 227, "symmetry": "B3u (∥ a)", "relative_intensity": 4, "raman_active": false, "kinetic_energy": "Pd 52%, O 36%"}, {"frequency_cm-1": 239, "symmetry": "B1u (∥ c)", "relative_intensity": 0, "raman_active": false, "kinetic_energy": "O 54%, Pd 30%", "motion": "bends P₂O₇ groups"}, {"frequency_cm-1": 272, "symmetry": "Au", "relative_intensity": null, "raman_active": false, "kinetic_energy": "O 88%", "motion": "bends P₂O₇ groups"}, {"frequency_cm-1": 276, "symmetry": "B3u (∥ a)", "relative_intensity": 1, "raman_active": false, "kinetic_energy": "O 61%, Pd 31%"}, {"frequency_cm-1": 280, "symmetry": "B1u (∥ c)", "relative_intensity": 9, "raman_active": false, "kinetic_energy": "O 89%", "motion": "bends P₂O₇ groups"}, {"frequency_cm-1": 290, "symmetry": "Ag", "relative_intensity": null, "raman_active": true, "kinetic_energy": "O 97%", "motion": "bends P₂O₇ groups"}, {"frequency_cm-1": 290, "symmetry": "B3g", "relative_intensity": null, "raman_active": true, "kinetic_energy": "O 91%"}, {"frequency_cm-1": 293, "symmetry": "B2g", "relative_intensity": null, "raman_active": true, "kinetic_energy": "O 100%", "motion": "bends P₂O₇ groups"}, {"frequency_cm-1": 310, "symmetry": "B3g", "relative_intensity": null, "raman_active": true, "kinetic_energy": "O 66%, P 34%", "motion": "bends P₂O₇ groups"}, {"frequency_cm-1": 343, "symmetry": "B2u (∥ b)", "relative_intensity": 0, "raman_active": false, "kinetic_energy": "O 38%, P 35%, Pd 24%"}, {"frequency_cm-1": 346, "symmetry": "B2u (∥ b)", "relative_intensity": 0, "raman_active": false, "kinetic_energy": "O 87%", "motion": "bends P₂O₇ groups"}, {"frequency_cm-1": 371, "symmetry": "B1g", "relative_intensity": null, "raman_active": true, "kinetic_energy": "O 79%, P 21%", "motion": "bends P₂O₇ groups"}, {"frequency_cm-1": 399, "symmetry": "B1u (∥ c)", "relative_intensity": 4, "raman_active": false, "kinetic_energy": "O 51%, P 31%, Pd 18%", "motion": "bends P₂O₇ groups"}, {"frequency_cm-1": 404, "symmetry": "Ag", "relative_intensity": null, "raman_active": true, "kinetic_energy": "O 61%, P 39%", "motion": "bends P₂O₇ groups"}, {"frequency_cm-1": 423, "symmetry": "Au", "relative_intensity": null, "raman_active": false, "kinetic_energy": "O 70%, P 23%", "motion": "bends P₂O₇ groups"}, {"frequency_cm-1": 460, "symmetry": "Ag", "relative_intensity": null, "raman_active": true, "kinetic_energy": "O 94%", "motion": "bends P₂O₇ groups"}, {"frequency_cm-1": 472, "symmetry": "B1u (∥ c)", "relative_intensity": 9, "raman_active": false, "kinetic_energy": "O 85%", "motion": "bends P₂O₇ groups"}, {"frequency_cm-1": 482, "symmetry": "B3g", "relative_intensity": null, "raman_active": true, "kinetic_energy": "O 60%, P 40%", "motion": "bends P₂O₇ groups"}, {"frequency_cm-1": 485, "symmetry": "B2u (∥ b)", "relative_intensity": 10, "raman_active": false, "kinetic_energy": "O 56%, P 42%", "motion": "bends P₂O₇ groups"}, {"frequency_cm-1": 506, "symmetry": "B3u (∥ a)", "relative_intensity": 3, "raman_active": false, "kinetic_energy": "O 93%", "motion": "bends P₂O₇ groups"}, {"frequency_cm-1": 524, "symmetry": "B2g", "relative_intensity": null, "raman_active": true, "kinetic_energy": "O 97%", "motion": "bends P₂O₇ groups"}, {"frequency_cm-1": 561, "symmetry": "B1g", "relative_intensity": null, "raman_active": true, "kinetic_energy": "O 83%, P 17%", "motion": "bends P₂O₇ groups"}, {"frequency_cm-1": 588, "symmetry": "B2g", "relative_intensity": null, "raman_active": true, "kinetic_energy": "O 79%, P 21%", "motion": "bends P₂O₇ groups"}, {"frequency_cm-1": 596, "symmetry": "B3g", "relative_intensity": null, "raman_active": true, "kinetic_energy": "O 85%, P 15%", "motion": "bends P₂O₇ groups"}, {"frequency_cm-1": 602, "symmetry": "B3u (∥ a)", "relative_intensity": 9, "raman_active": false, "kinetic_energy": "O 75%, P 18%", "motion": "bends P₂O₇ groups"}, {"frequency_cm-1": 614, "symmetry": "Au", "relative_intensity": null, "raman_active": false, "kinetic_energy": "O 79%", "motion": "bends P₂O₇ groups"}, {"frequency_cm-1": 620, "symmetry": "B2u (∥ b)", "relative_intensity": 26, "raman_active": false, "kinetic_energy": "O 84%", "motion": "bends P₂O₇ groups"}, {"frequency_cm-1": 639, "symmetry": "B1u (∥ c)", "relative_intensity": 11, "raman_active": false, "kinetic_energy": "O 86%", "motion": "bends P₂O₇ groups"}, {"frequency_cm-1": 650, "symmetry": "Ag", "relative_intensity": null, "raman_active": true, "kinetic_energy": "O 92%", "motion": "bends P₂O₇ groups"}, {"frequency_cm-1": 734, "symmetry": "B1u (∥ c)", "relative_intensity": 6, "raman_active": false, "kinetic_energy": "O 54%, P 45%", "motion": "stretches P–O symmetrically"}, {"frequency_cm-1": 757, "symmetry": "Ag", "relative_intensity": null, "raman_active": true, "kinetic_energy": "O 58%, P 42%", "motion": "stretches P–O symmetrically"}, {"frequency_cm-1": 885, "symmetry": "B2u (∥ b)", "relative_intensity": 19, "raman_active": false, "kinetic_energy": "O 79%, P 21%", "motion": "stretches P–O"}, {"frequency_cm-1": 890, "symmetry": "B3g", "relative_intensity": null, "raman_active": true, "kinetic_energy": "O 78%, P 22%", "motion": "stretches P–O"}, {"frequency_cm-1": 959, "symmetry": "B3g", "relative_intensity": null, "raman_active": true, "kinetic_energy": "O 96%", "motion": "stretches P–O"}, {"frequency_cm-1": 966, "symmetry": "B2u (∥ b)", "relative_intensity": 10, "raman_active": false, "kinetic_energy": "O 96%", "motion": "stretches P–O"}, {"frequency_cm-1": 980, "symmetry": "B1u (∥ c)", "relative_intensity": 46, "raman_active": false, "kinetic_energy": "O 75%, P 24%", "motion": "stretches P–O"}, {"frequency_cm-1": 985, "symmetry": "B3u (∥ a)", "relative_intensity": 100, "raman_active": false, "kinetic_energy": "O 60%, P 40%", "motion": "stretches P–O antisymmetrically"}, {"frequency_cm-1": 988, "symmetry": "Au", "relative_intensity": null, "raman_active": false, "kinetic_energy": "O 59%, P 41%", "motion": "stretches P–O antisymmetrically"}, {"frequency_cm-1": 990, "symmetry": "B1g", "relative_intensity": null, "raman_active": true, "kinetic_energy": "O 59%, P 41%", "motion": "stretches P–O antisymmetrically"}, {"frequency_cm-1": 1013, "symmetry": "Ag", "relative_intensity": null, "raman_active": true, "kinetic_energy": "O 73%, P 27%", "motion": "stretches P–O"}, {"frequency_cm-1": 1059, "symmetry": "B2g", "relative_intensity": null, "raman_active": true, "kinetic_energy": "O 58%, P 42%", "motion": "stretches P–O antisymmetrically"}, {"frequency_cm-1": 1202, "symmetry": "B3g", "relative_intensity": null, "raman_active": true, "kinetic_energy": "O 61%, P 39%", "motion": "stretches P–O antisymmetrically"}, {"frequency_cm-1": 1209, "symmetry": "B1u (∥ c)", "relative_intensity": 64, "raman_active": false, "kinetic_energy": "O 60%, P 40%", "motion": "stretches P–O antisymmetrically"}, {"frequency_cm-1": 1217, "symmetry": "B2u (∥ b)", "relative_intensity": 46, "raman_active": false, "kinetic_energy": "O 60%, P 40%", "motion": "stretches P–O antisymmetrically"}, {"frequency_cm-1": 1237, "symmetry": "Ag", "relative_intensity": null, "raman_active": true, "kinetic_energy": "O 59%, P 41%", "motion": "stretches P–O antisymmetrically"}]}, "structure": {"cell": {"a": 5.973, "b": 13.434, "c": 7.449}, "sites": [["Sr", "4a", 0, 0, 0], ["Pd", "4c", 0.25, 0.25, 0.25], ["P", "8h", 0, 0.1437, 0.553], ["O", "4e", 0, 0.25, 0.6533], ["O", "8h", 0, 0.0629, 0.6891], ["O", "16j", 0.2147, 0.1416, 0.4372]], "relaxed_in": "r²SCAN", "starting_structure": "a calculated one from the Materials Project"}, "ground_state": {"method": "r²SCAN", "program": "dft", "energy_above_hull_meV_per_atom": 0, "magnetic_order": "none"}, "notes_on_the_results": {"notes": ["The Born charges, as means over directions and each element's atoms, are 2.84 for Sr, 1.52 for Pd, 3.47 for P and −1.62 for O. A line's dipole needn't follow from the mean Born charges, since their principal values run from 0.53 to 2.30 for Pd and from −2.85 to −0.73 for O.", "The lowest vibration at Γ, at 22i cm⁻¹, is too near zero to tell whether the crystal would distort.", "The remaining notes are on the crystal's structure and ground state.", "The crystal's relaxation began in space group Pnma with 44 atoms in the primitive cell, and ended within 0.03 Å of the higher symmetry of space group Imma.", "In our tests on compounds of Rh, Ir, Pd, Pt or Au with oxygen or a halogen, so narrow a gap in r²SCAN was typically 45 to 65% narrower than HSE06's, which may itself be too wide."]}, "run_times": {"this_property": ["r²SCAN DFPT Γ-point phonons, permittivity and Born charges with their ground state (22 atoms, 96 k-points, further k-points of its own for the field's response): 3.5 min on 16 vCPUs (Intel Xeon)."]}}